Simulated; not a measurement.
{"material": "amorphous SiO₂/largely crystalline HfO₂ with an oxide layer of 75% Ti and 25% Ga", "family": "dipole layers between amorphous silica and largely crystalline hafnia", "design": {"dopant": "Ga", "codopant": "Ti", "share": 75}, "added_cations_1e14_per_cm2": {"Ga": 1.81, "Ti": 5.44}, "method": "Learned potentials made this structure. NEP89 quenched the two films, and PET-MAD relaxed them, and then, with every mass set to 25 u, melted the middle of the stack at 5000 K, held it at 3200 K for 4.5 ps, cooled it to 1400 K in 9 ps and then to 100 K, and relaxed it. r²SCAN at 500 eV (PAW, Γ point, dipole correction) then relaxed it for up to 12 steps, towards 0.12 eV/Å. Atoms tagged 0 stayed where the potentials put them, and those tagged 2 moved as one body. The undoped stacks' and crystalline oxides' values were calculated beforehand in the DFT code, with the same PAW files. A threshold shift is the vacuum step of a blank, which is the same stack with a layer of HfO₂, less this stack's.", "check_against_measurements": "This method missed its check: for six elements, differences between mean shifts were 0.32 V off, where 0.25 was allowed and predicting no change gives 0.44. That supports a large change's direction, and not its size. The other quantities are unchecked. No measured shift was compared for Ga. Measured with Ti alone, in other stacks: about +0.25 V for 1 nm of its oxide (Maeng et al., Applied Physics Letters 96, 082905, 2010).", "limits": "There is no silicon channel, gate metal or fixed charge, and the layer was put at the interface by hand. The potentials have no explicit long-range electrostatics. PET-MAD's energies favour large dipoles more than r²SCAN's do, so it probably exaggerates differences between layers. The slab's free faces can set its gap. The melt's height is fixed by an assumed volume for each oxide, which the added thickness mostly repeats.", "note": "This is one small glass. Its step scatters from glass to glass by 0.6 to 1.2 V, depending on the layer, so only the mean of many is a prediction. A state's shares are as the DFT code divides it among the atoms, and another division would give other shares.", "zero_of_the_shifts": "The blank only adds HfO₂ to HfO₂, which should shift nothing, yet its vacuum step lies 0.26 ± 0.05 V from that of the stack with no layer, for an unknown cause. So the zero of these shifts is unsure by about that much, and those from the blank were mostly more negative than the measured ones.", "threshold_shift_of_all_cells_V": {"mean": 0.003, "standard_error": 0.065, "cells": 126, "mean_from_the_stack_with_no_layer": 0.259}, "r2SCAN": {"vacuum_step_hafnia_less_silica_eV": -1.902, "slab_gap_eV": 3.348, "highest_filled_state_shares": {"Si": 0.0, "O": 0.95, "Hf": 0.04, "Ti": 0.01, "Ga": 0.0}, "lowest_empty_state_shares": {"Si": 0.01, "O": 0.2, "Hf": 0.03, "Ti": 0.75, "Ga": 0.01}, "threshold_shift_V": 0.498, "largest_force_left_eV_per_angstrom": 0.1, "dopants": {"Ga": {"effective_coordination_number": 3.76, "oxygen_bond_angstrom": 1.853, "share_of_its_oxygens_on_Si": 0.38, "share_of_its_oxygens_on_Hf": 0.5}, "Ti": {"effective_coordination_number": 4.02, "oxygen_bond_angstrom": 1.85, "share_of_its_oxygens_on_Si": 0.48, "share_of_its_oxygens_on_Hf": 0.48}}, "Si_O_Si_bridges": 40, "oxygens_on_one_Si": 16, "O_O_bonds": 0}, "structure_from_the_learned_potentials": {"cell_angstrom": [10.5, 10.5, 29.0], "elements": "Si O Si O O Si Si O Si O O O O Si O Si O O O O Si O Si O O Si Si Si O O O O Si O O Si O O O Si O O O Si O Si O O O O O O O Si Si O O O O O O O Si Si Si O Si O O Si O O O Hf O O O Hf Hf O Hf O O O O O O O O O O Hf O O O Hf O O O Hf O O O O O Hf O O O Hf O Hf O Hf Hf O Hf O O O O O Hf Hf O Hf Hf O O O Hf O Hf Hf O O Hf O O O Hf O Hf Hf Ti O O Ga Ga O Ti O O Ti O Ti O Ti O O O O O O O Ti O", "tags": "00001100011011111111101000011110101011010100110101001100111000000000110012211121221212212221111111212211222122122122121112221111221221122122211111111111111111111111111", "positions_angstrom": [[4.75, 7.036, 8.792], [2.42, 5.132, 6.046], [0.911, 1.338, 6.311], [9.968, 1.146, 5.542], [7.591, 0.216, 12.134], [7.428, 5.72, 9.45], [4.015, 5.354, 6.424], [6.361, 6.863, 9.002], [9.177, 10.267, 5.975], [10.279, 8.143, 10.092], [6.806, 1.342, 14.512], [8.077, 5.046, 8.145], [4.501, 4.593, 11.97], [3.534, 0.997, 10.79], [6.647, 4.645, 10.383], [9.616, 7.174, 11.223], [2.231, 5.05, 10.832], [0.244, 6.279, 12.018], [4.382, 1.01, 9.387], [2.206, 8.531, 9.693], [1.369, 4.714, 9.485], [4.184, 5.686, 8.033], [3.235, 8.446, 10.958], [8.884, 2.545, 8.257], [4.571, 6.675, 5.636], [6.017, 2.934, 6.399], [1.333, 4.062, 6.64], [7.518, 0.13, 13.751], [0.883, 7.866, 14.646], [6.635, 6.15, 12.608], [3.695, 9.95, 11.244], [9.097, 10.41, 7.615], [2.673, 10.326, 16.42], [2.568, 8.235, 5.655], [1.986, 1.546, 10.87], [8.727, 3.839, 7.284], [2.797, 7.956, 12.44], [7.032, 1.272, 9.91], [7.56, 3.459, 6.194], [1.468, 5.217, 12.292], [10.188, 4.301, 6.647], [6.347, 3.417, 12.805], [1.618, 2.688, 5.805], [0.97, 7.788, 9.008], [0.98, 6.168, 8.928], [8.236, 1.176, 11.001], [4.386, 8.223, 7.732], [9.061, 2.332, 11.788], [6.209, 0.022, 7.651], [9.581, 0.732, 10.062], [0.701, 8.116, 7.473], [10.209, 9.089, 5.455], [0.177, 3.74, 10.048], [4.693, 3.12, 12.736], [6.171, 10.5, 6.021], [0.667, 1.459, 7.911], [8.625, 6.234, 10.378], [3.343, 1.079, 17.17], [4.309, 7.399, 10.311], [5.818, 1.536, 5.56], [7.659, 10.104, 5.445], [1.819, 3.884, 8.162], [4.148, 8.184, 6.109], [5.887, 1.155, 8.761], [1.2, 8.951, 6.169], [4.926, 4.071, 6.007], [9.696, 1.158, 8.501], [5.078, 9.391, 5.52], [0.921, 3.708, 12.613], [6.127, 4.786, 11.903], [1.77, 10.483, 6.181], [5.759, 2.565, 7.97], [9.764, 0.228, 19.166], [4.396, 2.445, 23.13], [0.395, 9.448, 21.542], [5.95, 7.154, 15.104], [1.356, 0.203, 15.582], [5.888, 9.072, 19.245], [7.062, 7.695, 22.028], [8.334, 2.345, 19.08], [4.398, 5.944, 23.129], [3.252, 0.696, 23.552], [9.039, 10.264, 14.244], [5.694, 7.693, 23.5], [6.84, 4.424, 19.938], [0.398, 5.947, 21.542], [5.646, 9.447, 21.544], [1.734, 7.763, 19.851], [0.443, 4.195, 23.497], [8.172, 2.445, 21.739], [8.174, 5.945, 21.737], [3.548, 4.635, 15.269], [7.027, 7.603, 19.962], [6.28, 1.827, 17.508], [2.673, 3.79, 16.699], [4.892, 5.571, 19.53], [4.421, 3.461, 19.145], [1.641, 1.36, 19.588], [8.502, 4.195, 23.55], [8.18, 6.055, 19.176], [5.643, 2.446, 21.543], [3.254, 7.696, 23.551], [4.437, 1.831, 11.836], [9.71, 7.377, 19.465], [0.392, 2.444, 21.539], [9.647, 2.444, 23.127], [3.251, 4.196, 23.555], [8.12, 3.865, 16.095], [5.693, 4.194, 23.499], [9.65, 9.444, 23.13], [6.617, 0.55, 19.84], [9.647, 5.944, 23.127], [0.446, 0.696, 23.499], [10.11, 7.118, 16.073], [1.81, 4.195, 22.026], [2.924, 9.446, 21.74], [3.138, 7.544, 17.838], [5.646, 5.944, 21.542], [3.293, 6.759, 15.847], [8.554, 6.368, 17.27], [1.575, 3.996, 19.891], [8.504, 0.697, 23.554], [4.398, 9.445, 23.129], [7.06, 0.695, 22.029], [10.274, 2.23, 14.926], [0.275, 8.957, 18.789], [6.922, 5.685, 16.121], [6.169, 5.886, 18.02], [2.921, 2.446, 21.741], [2.925, 5.944, 21.74], [6.25, 2.534, 19.338], [5.694, 0.697, 23.501], [1.81, 0.694, 22.025], [0.904, 5.879, 19.383], [10.003, 9.043, 16.898], [8.172, 9.446, 21.746], [1.812, 7.695, 22.026], [9.677, 4.681, 19.332], [8.503, 7.692, 23.554], [0.445, 7.696, 23.498], [7.06, 4.195, 22.026], [2.148, 9.336, 17.674], [10.341, 2.523, 19.516], [2.673, 2.624, 18.308], [10.041, 3.533, 16.144], [0.48, 2.815, 17.645], [0.124, 5.121, 15.716], [5.306, 8.803, 15.586], [7.164, 2.282, 15.99], [6.603, 9.285, 14.126], [10.071, 0.49, 15.526], [3.534, 9.404, 15.263], [8.71, 1.162, 16.654], [0.383, 2.53, 11.354], [2.347, 5.669, 13.627], [8.155, 0.526, 18.325], [5.457, 4.433, 15.733], [2.517, 7.557, 14.23], [4.443, 7.594, 19.486], [7.383, 9.436, 17.992], [8.442, 6.695, 14.786], [3.044, 5.707, 18.684], [8.696, 7.944, 12.33], [3.779, 3.099, 14.033], [0.996, 6.929, 17.589], [7.402, 7.484, 13.558], [4.905, 8.782, 17.397]]}, "structure_after_r2SCAN": {"cell_angstrom": [10.5, 10.5, 29.0], "elements": "Si O Si O O Si Si O Si O O O O Si O Si O O O O Si O Si O O Si Si Si O O O O Si O O Si O O O Si O O O Si O Si O O O O O O O Si Si O O O O O O O Si Si Si O Si O O Si O O O Hf O O O Hf Hf O Hf O O O O O O O O O O Hf O O O Hf O O O Hf O O O O O Hf O O O Hf O Hf O Hf Hf O Hf O O O O O Hf Hf O Hf Hf O O O Hf O Hf Hf O O Hf O O O Hf O Hf Hf Ti O O Ga Ga O Ti O O Ti O Ti O Ti O O O O O O O Ti O", "tags": "00001100011011111111101000011110101011010100110101001100111000000000110012211121221212212221111111212211222122122122121112221111221221122122211111111111111111111111111", "positions_angstrom": [[4.75, 7.036, 8.792], [2.42, 5.132, 6.046], [0.911, 1.338, 6.311], [9.968, 1.146, 5.542], [7.628, 0.022, 11.995], [7.424, 5.711, 9.438], [4.015, 5.354, 6.424], [6.361, 6.863, 9.002], [9.177, 10.267, 5.975], [10.29, 8.116, 10.107], [6.84, 1.133, 14.318], [8.077, 5.046, 8.145], [4.504, 4.472, 11.9], [3.538, 0.936, 10.746], [6.647, 4.588, 10.315], [9.646, 7.102, 11.203], [2.254, 4.971, 10.803], [0.268, 6.19, 11.982], [4.373, 0.937, 9.339], [2.206, 8.55, 9.662], [1.354, 4.69, 9.478], [4.184, 5.686, 8.033], [3.216, 8.416, 10.932], [8.884, 2.545, 8.257], [4.571, 6.675, 5.636], [6.017, 2.934, 6.399], [1.333, 4.062, 6.64], [7.528, -0.111, 13.6], [0.93, 7.655, 14.554], [6.596, 6.071, 12.516], [3.681, 9.904, 11.257], [9.097, 10.41, 7.615], [2.706, 10.015, 16.263], [2.568, 8.235, 5.655], [2.002, 1.506, 10.839], [8.727, 3.839, 7.284], [2.751, 7.865, 12.378], [7.035, 1.284, 9.901], [7.56, 3.459, 6.194], [1.483, 5.12, 12.246], [10.188, 4.301, 6.647], [6.381, 3.339, 12.742], [1.618, 2.688, 5.805], [0.97, 7.788, 9.008], [0.988, 6.164, 8.952], [8.24, 1.11, 10.971], [4.386, 8.223, 7.732], [9.057, 2.238, 11.806], [6.209, 0.022, 7.651], [9.595, 0.705, 10.047], [0.701, 8.116, 7.473], [10.209, 9.089, 5.455], [0.167, 3.705, 10.047], [4.733, 3.004, 12.66], [6.171, 10.5, 6.021], [0.667, 1.459, 7.911], [8.639, 6.179, 10.367], [3.411, 0.76, 16.983], [4.286, 7.368, 10.301], [5.818, 1.536, 5.56], [7.659, 10.104, 5.445], [1.819, 3.884, 8.162], [4.148, 8.184, 6.109], [5.887, 1.155, 8.761], [1.2, 8.951, 6.169], [4.926, 4.071, 6.007], [9.696, 1.158, 8.501], [5.078, 9.391, 5.52], [0.921, 3.624, 12.586], [6.119, 4.69, 11.826], [1.77, 10.483, 6.181], [5.759, 2.565, 7.97], [9.82, -0.127, 18.989], [4.514, 2.051, 22.912], [0.514, 9.055, 21.324], [6.082, 6.945, 15.082], [1.404, -0.104, 15.413], [5.991, 8.701, 19.061], [7.18, 7.301, 21.809], [8.405, 1.972, 18.842], [4.517, 5.55, 22.911], [3.371, 0.302, 23.334], [9.034, 9.969, 14.089], [5.813, 7.299, 23.281], [6.945, 4.035, 19.727], [0.516, 5.553, 21.323], [5.765, 9.054, 21.325], [1.855, 7.392, 19.639], [0.562, 3.801, 23.278], [8.29, 2.051, 21.52], [8.293, 5.551, 21.518], [3.552, 4.428, 15.183], [7.152, 7.236, 19.756], [6.332, 1.437, 17.311], [2.682, 3.5, 16.565], [4.988, 5.203, 19.326], [4.522, 3.099, 18.942], [1.721, 0.957, 19.371], [8.621, 3.801, 23.331], [8.29, 5.67, 18.998], [5.762, 2.052, 21.325], [3.373, 7.302, 23.333], [4.52, 1.734, 11.74], [9.823, 6.988, 19.291], [0.511, 2.05, 21.321], [9.766, 2.05, 22.908], [3.37, 3.802, 23.336], [8.19, 3.541, 15.939], [5.812, 3.8, 23.281], [9.769, 9.05, 22.912], [6.725, 0.166, 19.634], [9.766, 5.55, 22.908], [0.564, 0.302, 23.28], [10.177, 6.775, 15.903], [1.929, 3.801, 21.808], [3.043, 9.052, 21.521], [3.202, 7.24, 17.731], [5.765, 5.551, 21.324], [3.368, 6.521, 15.742], [8.668, 5.995, 17.106], [1.689, 3.601, 19.671], [8.623, 0.303, 23.336], [4.516, 9.051, 22.91], [7.179, 0.301, 21.81], [10.311, 1.908, 14.722], [0.346, 8.603, 18.621], [7.01, 5.375, 15.956], [6.282, 5.556, 17.855], [3.04, 2.052, 21.523], [3.044, 5.55, 21.521], [6.344, 2.154, 19.134], [5.813, 0.303, 23.283], [1.929, 0.3, 21.806], [1.003, 5.493, 19.162], [10.039, 8.696, 16.757], [8.291, 9.052, 21.527], [1.931, 7.301, 21.807], [9.788, 4.285, 19.13], [8.622, 7.298, 23.335], [0.564, 7.302, 23.279], [7.179, 3.801, 21.807], [2.179, 9.019, 17.501], [10.412, 2.118, 19.302], [2.755, 2.293, 18.128], [10.11, 3.206, 15.949], [0.53, 2.416, 17.433], [0.221, 4.786, 15.513], [5.354, 8.563, 15.478], [7.204, 1.994, 15.828], [6.588, 9.075, 14.005], [10.116, 0.174, 15.34], [3.58, 9.116, 15.113], [8.748, 0.83, 16.448], [0.378, 2.458, 11.328], [2.412, 5.526, 13.546], [8.227, 0.148, 18.1], [5.472, 4.206, 15.605], [2.574, 7.4, 14.15], [4.562, 7.222, 19.324], [7.431, 9.068, 17.75], [8.514, 6.361, 14.626], [3.144, 5.36, 18.487], [8.738, 7.843, 12.33], [3.784, 2.924, 13.926], [1.072, 6.581, 17.405], [7.452, 7.298, 13.503], [4.913, 8.54, 17.275]]}, "run_times": ["melt and quench of 2 cells with the learned potential PET-MAD, 64 runs (167 atoms): 2,525 to 5,817 s each on 4 vCPUs (AMD EPYC, Intel Xeon).", "r²SCAN relaxation, 128 runs (167 atoms): 104 to 1,191 s each on 16 vCPUs (AMD EPYC, Intel Xeon).", "HSE06 single point, 4 runs (167 atoms): 773 to 1,158 s each on 16 vCPUs (Intel Xeon)."]}